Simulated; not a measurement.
{"formula": "ScTi2Ni2", "space_group": "P4/mbm", "property": "plasma frequency and Fermi velocity", "method": {"name": "r²SCAN", "program": "The DFT code and BoltzTraP2 26.3.1", "known_error": "In our tests on 28 metals, its plasma frequencies missed the measured ones by 13% in the median and were mostly too high, most of all in the magnets Fe and FeSn, at 1.7 and 2.6 times the measured."}, "notes": ["BoltzTraP2 interpolated the bands from 868 irreducible k-points. The sums over the Fermi surface are at 300 K, without spin–orbit coupling. The plasma frequency is Drude's, unscreened. All electrons are taken to have one mean free path λ, which isn't calculated. Correlations that make electrons heavier are left out.", "These are the figures of the magnetic order that is given, and can change much with that order."], "caution": "The crystal's structure or ground state is in some doubt; see the notes after the results.", "values": {"plasma_frequency_eV": 2.4, "rms_fermi_velocity_1e5_m_per_s": 2.04, "resistivity_times_mean_free_path_1e-16_ohm_m2": 18.6, "lowest_plasma_frequency_eV": 2.39, "highest_plasma_frequency_eV": 2.42, "resistivity_times_mean_free_path_along_best_axis_1e-16_ohm_m2": 18.0, "resistivity_times_mean_free_path_along_worst_axis_1e-16_ohm_m2": 19.0, "spin_polarisation_of_current_percent": -3}, "structure": {"cell": {"a": 7.13, "c": 2.996}, "sites": [["Sc", "2a", 0, 0, 0], ["Ti", "4h", 0.1615, 0.6615, 0.5], ["Ni", "4g", 0.3733, 0.8733, 0]], "relaxed_in": "r²SCAN", "starting_structure": "a calculated one from the Alexandria database"}, "ground_state": {"method": "r²SCAN", "program": "dft", "energy_above_hull_meV_per_atom": 105, "magnetic_order": "ferromagnetic", "kind_of_order_is_decided_in_this_method": false}, "notes_on_the_results": {"notes": ["The plasma frequency is 2.39 eV in the ab plane and 2.42 along c, with a root mean square of 2.40.", "The resistivity times λ is 19.0 × 10⁻¹⁶ Ω m² in the ab plane and 18.0 along c, with a harmonic mean of 18.6.", "The mean plasma frequency is 1.67 eV for the majority spin and 1.73 eV for the minority spin, which add in squares. In these sums the two spins have 0.47 and 0.34 states per eV and atom, with root-mean-square velocities of 1.87 and 2.25 × 10⁵ m/s. With one relaxation time, the current's spin polarisation is 3%, in favour of the minority spin.", "The remaining notes are on the crystal's structure and ground state.", "The magnetic order is undecided, since the lowest states are too close to rank with confidence. DFT often gives a metal weak moments that the real one lacks, so this one's may not be real."]}, "run_times": {"this_property": ["r²SCAN single point with band energies, 8 runs (10 atoms, 576 k-points, spin-polarised): from 15 s (bands at 66 k-points) to 80 s (bands at 434 k-points) on 16 vCPUs, summing to 5.8 min.", "BoltzTraP2, band interpolation and Boltzmann transport, 4 runs (10 atoms): from 5 s (23 bands, 66 irreducible k-points) to 11 s (25 bands, 868 irreducible k-points) on 4 vCPUs (AMD EPYC), summing to 28 s.", "Together these used 95 vCPU-minutes."]}}